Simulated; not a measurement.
{"formula": "Ra2IBrF2", "space_group": "P4mm", "property": "band gap", "method": {"name": "HSE06, without phonons or spin–orbit coupling, but for the values that name the coupling", "program": "dft"}, "notes": ["The change that spin–orbit coupling makes to the gap is from HSE06 made self-consistent with it.", "The remaining notes are on the crystal's structure and ground state.", "Nearly all the compounds of Ra from which the hull is built are copies of like elements' compounds, so a missing competing phase is likelier than usual."], "structure": {"cell": {"a": 4.715, "c": 7.822}, "sites": [["Ra", "1a", 0, 0, 0], ["Ra", "1b", 0.5, 0.5, 0.3593], ["I", "1a", 0, 0, 0.5402], ["Br", "1b", 0.5, 0.5, 0.852], ["F", "2c", 0.5, 0, 0.183]], "relaxed_in": "r²SCAN+rVV10", "starting_structure": "a guess, made by putting other elements into another crystal's structure, with its cell estimated from like compounds, by learned potentials and a fit to DFT's volumes"}, "values": {"band_gap_eV": 5.63, "gap_type": "direct", "valence_top_at": "Γ", "conduction_bottom_at": "Γ", "least_direct_gap_eV": 5.63, "band_gap_with_spin_orbit_eV": 5.26, "least_direct_gap_with_spin_orbit_eV": 5.26}, "ground_state": {"method": "r²SCAN+rVV10", "program": "dft", "energy_above_hull_meV_per_atom": 11, "band_gap_eV": 5.01, "band_gap_with_spin_orbit_eV": 4.68, "magnetic_order": "none"}, "notes_on_the_results": {"on_the_method": {"known_error": "In our tests on ten ionic halides to which it gave 4 to 6 eV, HSE06 was 1.1 to 2.6 eV narrower than the measured band gap."}}, "run_times": {"this_property": ["HSE06 single point (6 atoms, 32 k-points): 15 s on 16 vCPUs (Intel Xeon).", "HSE06+SOC single point (6 atoms, 32 k-points): 4.1 min on 16 vCPUs (Intel Xeon).", "Together these used 69 vCPU-minutes."]}}